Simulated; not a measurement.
{"formula": "Ba3Ta2Se9", "space_group": "P2_1/c", "property": "relaxed structure and ground state", "method": {"name": "r²SCAN", "program": "dft", "spin_orbit_shift_from": {"band gap": "r²SCAN+SOC", "formation energy": "r²SCAN+SOC"}, "in_general": "The crystal is relaxed with density functional theory in a plane-wave PAW code, using r²SCAN, a meta-GGA functional, with spin. DFT starts from a learned potential's guess (PET-MAD or PET-OMat) where that lies near the starting structure, and from the starting structure too where the guess goes far. A few collinear magnetic orders are tried wherever a moment survives, and the relaxation keeps the starting symmetry unless such an order lowers it. All this is at 0 K, for perfectly ordered crystals, without zero-point energy, spin–orbit coupling, a Hubbard U or long-range dispersion forces."}, "structure": {"cell": {"a": 7.433, "b": 12.557, "c": 17.756, "beta": 97.15}, "sites": [["Ba", "4e", 0.2361, 0.0898, 0.0846], ["Ba", "4e", 0.2481, 0.055, 0.416], ["Ba", "4e", 0.2575, 0.7519, 0.7467], ["Ta", "4e", 0.2132, 0.0656, 0.8505], ["Ta", "4e", 0.2738, 0.0685, 0.6529], ["Se", "4e", -0.0077, 0.0238, 0.2502], ["Se", "4e", 0.0145, 0.6468, 0.5816], ["Se", "4e", 0.0047, 0.1917, 0.619], ["Se", "4e", 0.1928, 0.5829, 0.0719], ["Se", "4e", 0.2358, 0.2298, 0.7532], ["Se", "4e", 0.3231, 0.5732, 0.4364], ["Se", "4e", 0.4497, 0.2152, 0.8775], ["Se", "4e", 0.4988, 0.5081, 0.2548], ["Se", "4e", 0.48, 0.1624, 0.58]], "relaxed_in": "r²SCAN", "starting_structure": "a measured one from the Crystallography Open Database", "before_relaxation": {"space_group": "P2_1/c", "cell": {"a": 7.358, "b": 12.374, "c": 17.593, "beta": 97.36}, "sites": [["Ba", "4e", 0.2377, 0.0887, 0.084], ["Ba", "4e", 0.2449, 0.0703, 0.4203], ["Ba", "4e", 0.246, 0.7416, 0.7472], ["Ta", "4e", 0.2196, 0.0565, 0.8505], ["Ta", "4e", 0.2747, 0.0656, 0.6539], ["Se", "4e", 0.0017, 0.025, 0.2511], ["Se", "4e", 0.0022, 0.6521, 0.582], ["Se", "4e", 0.0106, 0.1902, 0.6153], ["Se", "4e", 0.2022, 0.5868, 0.0711], ["Se", "4e", 0.256, 0.2295, 0.7588], ["Se", "4e", 0.3127, 0.5838, 0.4398], ["Se", "4e", 0.4675, 0.2045, 0.8821], ["Se", "4e", 0.4916, 0.5177, 0.2596], ["Se", "4e", 0.4952, 0.1578, 0.585]]}}, "values": {"volume_Å3_per_atom": 29.36, "density_g_per_cm3": 6.0, "formation_energy_eV_per_atom": -1.511, "cohesive_energy_eV_per_atom": 4.71, "band_gap_eV": 1.62, "least_direct_gap_eV": 1.62, "formation_energy_with_spin_orbit_eV_per_atom": -1.51, "band_gap_with_spin_orbit_eV": 1.58, "magnetic_order": "none"}, "measured": ["Measured at an unlisted temperature: a = 7.358 Å, b = 12.374 Å, c = 17.593 Å and β = 97.36° (Chung and Lee, Inorganic Chemistry, 2013; COD 4337480). The relaxed volume is 3.5% larger. In the measured cell, the relaxed fractional coordinates put every atom within 0.21 Å of its measured place. One Se atom's nearest Se in the measured crystal lies at 2.95 Å, and in the relaxed one those two lie 2.80 Å apart. Either the calculation or the measurement may be at fault, since published coordinates are often much less sure than the cell."], "notes_on_the_results": {"notes": ["Relaxed Ba₃Ta₂Se₉: space group P2_1/c, 56 atoms in the primitive cell, 29.36 Å³ per atom, 6.00 g/cm³", "Neighbours: Ba1 has 9 Se at 3.33 to 3.75 Å [1 more Se at 4.13 Å]. Ba2 has 11 Se at 3.32 to 4.23 Å and 3 Ta (1 at 4.19, 1 at 4.20 and 1 at 4.21 Å) [1 more Se at 4.56 Å]. Ba3 has 12 Se at 3.32 to 4.00 Å [distorted BaSe₁₂ anticuboctahedron]. Ta1 and Ta2 have 6 Se at 2.39 to 3.02 Å [TaSe₆ octahedron, uneven bonds, angles 58 to 105°]. Se1 and Se8 have 2 Ta (1 at 2.47 to 2.50 and 1 at 3.01 to 3.02 Å) and 4 Ba at 3.32 to 3.99 Å. Se2 has 1 Ta at 2.42 Å and 4 Ba (3 at 3.37 to 3.50 and 1 at 4.23 Å). Se3 has 1 Ta at 2.54 Å, 1 Se at 2.80 Å (Ta–Se–Se 61°) and 3 Ba (1 at 3.33, 1 at 3.35 and 1 at 3.64 Å). Se4 has 1 Ta at 2.41 Å and 4 Ba (2 at 3.33, 1 at 3.71 and 1 at 4.15 Å). Se5 has 2 Se at 2.56 and 2.80 Å, 2 Ta at 2.71 and 2.73 Å and 4 Ba at 3.68 to 3.95 Å. Se6 has 1 Ta at 2.39 Å and 3 Ba (1 at 3.35, 1 at 3.46 and 1 at 4.00 Å). Se7 has 1 Se at 2.56 Å, 1 Ta at 2.58 Å (Se–Se–Ta 64°) and 2 Ba at 3.32 and 3.36 Å. Se9 has 1 Ta at 2.43 Å and 4 Ba (1 at 3.39, 1 at 3.47 and 2 at 3.61 Å). The shortest Ta–Ta distance is 3.59 Å.", "DFT ends in this structure both from the starting structure and from a learned potential's guess.", "Formation energy: −1.511 eV per atom, from bcc Ba (space group Im-3m), bcc Ta (space group Im-3m) and trigonal Se (space group P3_121).", "Magnetism: no moments survive from a start with parallel spins.", "Band gap (r²SCAN): 1.62 eV, direct, at Γ.", "Band gap in r²SCAN, with spin–orbit coupling: 1.58 eV, against 1.62 eV without it. With it the gap is direct, or nearly so.", "In r²SCAN the coupling raises the formation energy by 0.001 eV per atom, to −1.510."]}, "run_times": {"this_calculation": ["The learned potential PET-MAD, first guess at the structure, which DFT may not use (56 atoms): 14 s on 4 vCPUs (AMD EPYC).", "r²SCAN single point, 3 runs (56 atoms): from 27 s (4 k-points) to 5.2 min (30 k-points) on 4 vCPUs, summing to 7.5 min.", "r²SCAN single point (56 atoms, 6 k-points, spin-polarised): 29 s on 16 vCPUs (AMD EPYC).", "r²SCAN relaxation (56 atoms, 6 k-points, 10 steps): 67 s on 16 vCPUs (Intel Xeon).", "r²SCAN relaxation (56 atoms, 4 k-points, 8 steps): 92 s on 4 vCPUs (AMD EPYC 9R45).", "r²SCAN single point with band energies, 3 runs (56 atoms, 6 k-points): from 49 s (bands at 20 k-points) to 65 s (bands at 32 k-points) on 16 vCPUs, summing to 3.0 min.", "r²SCAN+SOC single point with band energies (56 atoms, 4 k-points, bands at 14 k-points): 2.2 min on 16 vCPUs (AMD EPYC).", "Together these used 2.4 vCPU-hours."]}}